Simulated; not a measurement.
{"material": "amorphous Al₀.₈Lu₀.₂O₁.₅ on Si", "family": "amorphous insulators on silicon, germanium and other cubic channels", "design": {"channel": "Si", "host": "Al", "guest": "Lu", "share": 0.2, "nitrogen": 0}, "what": "one cell of amorphous Al₀.₈Lu₀.₂O₁.₅", "formula": "Al37Lu9O69", "method": "Quenched from the melt with the learned potential PET-MAD, which also gave the vibrations, and relaxed with its cell in r²SCAN (our DFT code). The gap with vibrations is from one snapshot, so its difference from the gap at rest is noisy. A gap is at Γ. It passes over one filled level for every 20 anions, and up to as many empty ones that are spread over fewer than ten atoms. Our DFT code is version 0.2.0, and VASP is version 6.6.1, in our patched build r10. PET-MAD gives forces in two ways, as the gradient of its energy and by a quicker direct prediction, which needn't agree with it. This cell was quenched with the gradient, and the glasses in the method's own check against measurements with the direct forces. The optical permittivity is from r²SCAN in VASP.", "check_against_measurements": {"summary": "This method failed its check, against internal photoemission from one group on 12 channels and photoemission from seven groups on silicon. Between channels, a change in the insulator's conduction edge over the channel's valence edge was 0.68 eV off (root mean square), where 0.5 was allowed and predicting no change gives 0.70. A change of insulator was 0.69 eV off for electrons, against 0.64, and 0.87 for holes, against 0.92. Without silica, both were about twice as far off as predicting no change. Against internal photoemission, the conduction edges of insulators other than silica lay 0.5 eV too low on silicon, on average, and 0.5 eV too high on germanium. Barriers for holes were 0.7 eV too high on average, and Al₂O₃'s and HfO₂'s on silicon 0.9 to 2.3 eV too high. Nine of the alloy channels weren't compared, SiGe among them. The channel's gap, which the barrier for electrons subtracts, is unchecked, as are the density, the permittivity and the bonds.", "properties": {}}, "caveats": ["By our own rule, a cell is partly crystallised if its cations' strongest Bragg peak is over half a perfect crystal's. Glassy ones have 0.15 to 0.4 of it, and some lie between.", "The hybrid's gaps of these glasses can miss those of real films by about 2 eV either way. Silica's is 9.9 eV against a measured 8.9 (Afanas'ev and Stesmans, 2000)."], "quench_ps": 13.8, "partly_crystallised": false, "density_g_cm3": 4.64, "optical_permittivity_zz": 2.966, "gap_ev": {"r2scan": 4.534, "hse06": 5.624, "dielectric_dependent_pbe0": 7.24, "dielectric_dependent_pbe0_with_vibrations": 6.879}, "cations": {"Al": {"anions_around": 4.459, "median_bond_angstrom": 1.805}, "Lu": {"anions_around": 6.556, "median_bond_angstrom": 2.286}}, "largest_force_left_ev_angstrom": 0.018, "structure_from_learned_potential": {"lattice_angstrom": [[10.997, 0.0, 0.0], [0.0, 10.997, 0.0], [0.0, 0.0, 10.997]], "sites_fractional": [["O", 0.4824, 0.0537, 0.3834], ["O", 0.1225, 0.4468, 0.276], ["O", 0.7548, 0.4521, 0.5463], ["O", 0.1165, 0.0339, 0.0316], ["Al", 0.8388, 0.5507, 0.4543], ["O", 0.448, 0.0738, 0.8238], ["O", 0.4952, 0.5707, 0.3088], ["Al", 0.2652, 0.9246, 0.5243], ["Al", 0.6382, 0.3395, 0.9188], ["Al", 0.3161, 0.781, 0.3249], ["O", 0.9778, 0.5935, 0.1454], ["Al", 0.0006, 0.3168, 0.4506], ["Al", 0.1335, 0.5655, 0.3886], ["O", 0.1649, 0.3613, 0.6626], ["Al", 0.9895, 0.9554, 0.1056], ["O", 0.7311, 0.5623, 0.3396], ["Al", 0.422, 0.1689, 0.9528], ["Al", 0.8645, 0.3099, 0.9736], ["Al", 0.3242, 0.442, 0.6374], ["Al", 0.9275, 0.6015, 0.7733], ["O", 0.766, 0.5981, 0.7484], ["O", 0.4996, 0.2865, 0.8672], ["O", 0.9574, 0.9122, 0.9474], ["O", 0.7072, 0.7446, 0.9344], ["Al", 0.194, 0.7613, 0.7495], ["Al", 0.9566, 0.1868, 0.2003], ["O", 0.7291, 0.2173, 0.9795], ["O", 0.7156, 0.0605, 0.3397], ["O", 0.387, 0.9728, 0.6167], ["O", 0.5753, 0.2985, 0.3071], ["O", 0.1108, 0.2578, 0.1577], ["Al", 0.0688, 0.6459, 0.0053], ["O", 0.2135, 0.8946, 0.3689], ["Lu", 0.5885, 0.4352, 0.4471], ["Lu", 0.8299, 0.1145, 0.5061], ["O", 0.6206, 0.9499, 0.0818], ["Al", 0.5199, 0.5563, 0.0517], ["Al", 0.0802, 0.4957, 0.6229], ["O", 0.7474, 0.9791, 0.8829], ["O", 0.9894, 0.2478, 0.8914], ["O", 0.3444, 0.0347, 0.0398], ["O", 0.9514, 0.4537, 0.7242], ["O", 0.6688, 0.0218, 0.6243], ["O", 0.7692, 0.447, 0.9374], ["Al", 0.5995, 0.1625, 0.3826], ["Lu", 0.9862, 0.809, 0.5369], ["O", 0.436, 0.7733, 0.9487], ["O", 0.2552, 0.6362, 0.3031], ["O", 0.0961, 0.7883, 0.1113], ["O", 0.5426, 0.5659, 0.8929], ["Lu", 0.1699, 0.3537, 0.8679], ["Al", 0.2229, 0.2161, 0.5864], ["Al", 0.7018, 0.5875, 0.8923], ["Lu", 0.5502, 0.916, 0.5048], ["O", 0.3756, 0.2854, 0.6012], ["Lu", 0.2654, 0.8584, 0.0181], ["O", 0.2104, 0.5388, 0.5316], ["O", 0.3893, 0.7842, 0.4715], ["O", 0.7044, 0.3074, 0.7549], ["O", 0.196, 0.0734, 0.4991], ["Al", 0.992, 0.7302, 0.2234], ["Al", 0.6249, 0.6673, 0.2814], ["O", 0.0297, 0.6952, 0.376], ["Al", 0.1696, 0.0473, 0.3406], ["O", 0.1582, 0.2826, 0.4364], ["O", 0.3107, 0.4852, 0.7978], ["O", 0.9224, 0.2695, 0.5814], ["O", 0.5841, 0.7449, 0.6102], ["O", 0.6424, 0.2336, 0.5177], ["O", 0.0381, 0.0426, 0.2525], ["O", 0.8684, 0.0768, 0.1087], ["O", 0.8777, 0.9319, 0.4464], ["O", 0.0579, 0.6527, 0.6907], ["Al", 0.5794, 0.8047, 0.0166], ["Al", 0.213, 0.3022, 0.2812], ["Al", 0.4362, 0.6799, 0.5929], ["Al", 0.3183, 0.0169, 0.7561], ["O", 0.2784, 0.2432, 0.9792], ["O", 0.3457, 0.7045, 0.7219], ["Al", 0.3662, 0.627, 0.8735], ["Al", 0.8224, 0.3655, 0.6648], ["O", 0.2185, 0.9106, 0.8257], ["Al", 0.7319, 0.0609, 0.0205], ["O", 0.5995, 0.6785, 0.1229], ["Al", 0.8414, 0.8225, 0.8948], ["O", 0.9183, 0.0434, 0.6847], ["O", 0.3531, 0.3757, 0.237], ["O", 0.1618, 0.8408, 0.6095], ["Al", 0.4964, 0.3171, 0.1738], ["Lu", 0.4646, 0.0125, 0.1919], ["O", 0.2724, 0.1375, 0.2516], ["Al", 0.218, 0.1409, 0.0898], ["O", 0.8241, 0.8247, 0.725], ["O", 0.096, 0.4811, 0.9945], ["Lu", 0.542, 0.201, 0.693], ["O", 0.9167, 0.2302, 0.3507], ["O", 0.2062, 0.1354, 0.7337], ["O", 0.381, 0.8376, 0.1943], ["O", 0.2003, 0.69, 0.9057], ["Al", 0.0323, 0.4366, 0.1388], ["O", 0.3647, 0.5677, 0.0717], ["O", 0.9909, 0.4819, 0.4725], ["O", 0.5022, 0.1813, 0.0971], ["Al", 0.7318, 0.7151, 0.6481], ["Al", 0.7827, 0.9135, 0.3166], ["Al", 0.3563, 0.5383, 0.2287], ["O", 0.9068, 0.334, 0.1255], ["O", 0.8835, 0.8484, 0.205], ["O", 0.4551, 0.5218, 0.5725], ["Lu", 0.045, 0.0636, 0.8388], ["O", 0.652, 0.8159, 0.3433], ["O", 0.8375, 0.6853, 0.5351], ["O", 0.5736, 0.4108, 0.0734], ["O", 0.9374, 0.6785, 0.9095], ["Al", 0.78, 0.983, 0.7298]]}, "structure_after_r2scan": {"lattice_angstrom": [[10.775, 0.173, 0.043], [0.173, 11.006, -0.16], [0.043, -0.16, 11.102]], "sites_fractional": [["O", 0.478, 0.0552, 0.3891], ["O", 0.1295, 0.4504, 0.2759], ["O", 0.7591, 0.4556, 0.5455], ["O", 0.1151, 0.0335, 0.0327], ["Al", 0.8414, 0.5542, 0.455], ["O", 0.4521, 0.069, 0.82], ["O", 0.4961, 0.5672, 0.3048], ["Al", 0.2601, 0.9218, 0.5216], ["Al", 0.6369, 0.3447, 0.9137], ["Al", 0.3186, 0.7811, 0.3199], ["O", 0.9839, 0.5965, 0.1475], ["Al", 0.9993, 0.3162, 0.4537], ["Al", 0.1335, 0.5689, 0.3914], ["O", 0.1671, 0.3618, 0.6566], ["Al", 0.9854, 0.9594, 0.1074], ["O", 0.7341, 0.5596, 0.34], ["Al", 0.4267, 0.1626, 0.9519], ["Al", 0.8662, 0.3137, 0.9762], ["Al", 0.3274, 0.4405, 0.6316], ["Al", 0.9297, 0.6022, 0.7793], ["O", 0.7654, 0.5976, 0.752], ["O", 0.4985, 0.2819, 0.8691], ["O", 0.9563, 0.9128, 0.9492], ["O", 0.7022, 0.7474, 0.9336], ["Al", 0.1925, 0.7618, 0.748], ["Al", 0.9504, 0.1933, 0.2022], ["O", 0.7323, 0.2224, 0.9723], ["O", 0.7134, 0.0591, 0.3393], ["O", 0.3835, 0.9701, 0.6133], ["O", 0.5795, 0.2925, 0.3039], ["O", 0.1103, 0.2597, 0.1602], ["Al", 0.0715, 0.6443, 0.0074], ["O", 0.2133, 0.8978, 0.3655], ["Lu", 0.5959, 0.4346, 0.4404], ["Lu", 0.8276, 0.1161, 0.5064], ["O", 0.6222, 0.9465, 0.0861], ["Al", 0.5148, 0.5545, 0.0531], ["Al", 0.0825, 0.4988, 0.6223], ["O", 0.742, 0.9848, 0.8853], ["O", 0.994, 0.2485, 0.893], ["O", 0.3489, 0.0329, 0.0379], ["O", 0.9555, 0.4556, 0.7239], ["O", 0.6659, 0.0254, 0.6265], ["O", 0.7719, 0.4495, 0.9374], ["Al", 0.5947, 0.162, 0.3854], ["Lu", 0.9746, 0.8178, 0.5522], ["O", 0.4356, 0.766, 0.9494], ["O", 0.2542, 0.6388, 0.3065], ["O", 0.1008, 0.7877, 0.1138], ["O", 0.5417, 0.5572, 0.8942], ["Lu", 0.1751, 0.3484, 0.8615], ["Al", 0.2235, 0.2144, 0.5856], ["Al", 0.7022, 0.5893, 0.896], ["Lu", 0.5499, 0.9153, 0.5049], ["O", 0.3788, 0.2809, 0.5976], ["Lu", 0.2635, 0.8584, 0.0165], ["O", 0.2141, 0.5395, 0.5312], ["O", 0.3888, 0.7826, 0.4673], ["O", 0.7011, 0.3158, 0.7512], ["O", 0.1888, 0.073, 0.5016], ["Al", 0.9975, 0.7335, 0.2276], ["Al", 0.6256, 0.6629, 0.2785], ["O", 0.024, 0.6971, 0.3808], ["Al", 0.1672, 0.0516, 0.3418], ["O", 0.1596, 0.2788, 0.4317], ["O", 0.3131, 0.4843, 0.7909], ["O", 0.9251, 0.2669, 0.5841], ["O", 0.5804, 0.7457, 0.6088], ["O", 0.6448, 0.2354, 0.5165], ["O", 0.0354, 0.0487, 0.2522], ["O", 0.8613, 0.0836, 0.1113], ["O", 0.8733, 0.9306, 0.445], ["O", 0.0579, 0.655, 0.6948], ["Al", 0.5753, 0.8031, 0.0243], ["Al", 0.2159, 0.3013, 0.2807], ["Al", 0.4341, 0.6784, 0.5859], ["Al", 0.3196, 0.0158, 0.7545], ["O", 0.2792, 0.2403, 0.9808], ["O", 0.3476, 0.7034, 0.7187], ["Al", 0.3692, 0.6255, 0.8642], ["Al", 0.8233, 0.3716, 0.6659], ["O", 0.2175, 0.9133, 0.8235], ["Al", 0.7212, 0.0701, 0.0239], ["O", 0.6023, 0.6731, 0.1211], ["Al", 0.8363, 0.8269, 0.8992], ["O", 0.9195, 0.0318, 0.6836], ["O", 0.3576, 0.3691, 0.2341], ["O", 0.1602, 0.8388, 0.6087], ["Al", 0.5054, 0.3115, 0.1691], ["Lu", 0.4617, 0.0138, 0.1966], ["O", 0.2742, 0.1334, 0.2496], ["Al", 0.2172, 0.1407, 0.0882], ["O", 0.8198, 0.8237, 0.7293], ["O", 0.0987, 0.4779, 0.9927], ["Lu", 0.5432, 0.2019, 0.6923], ["O", 0.9093, 0.238, 0.3528], ["O", 0.2073, 0.1397, 0.7351], ["O", 0.3857, 0.8376, 0.1919], ["O", 0.2001, 0.691, 0.9023], ["Al", 0.0372, 0.4369, 0.1387], ["O", 0.358, 0.566, 0.0784], ["O", 0.9943, 0.4819, 0.4746], ["O", 0.5181, 0.1724, 0.0916], ["Al", 0.7275, 0.7121, 0.6543], ["Al", 0.7799, 0.9114, 0.3153], ["Al", 0.352, 0.532, 0.2305], ["O", 0.9052, 0.3406, 0.1274], ["O", 0.8852, 0.852, 0.203], ["O", 0.4587, 0.519, 0.5671], ["Lu", 0.0448, 0.0613, 0.8408], ["O", 0.651, 0.8128, 0.3409], ["O", 0.834, 0.6874, 0.5391], ["O", 0.5738, 0.4086, 0.0715], ["O", 0.9353, 0.6791, 0.9154], ["Al", 0.7757, 0.9839, 0.7333]]}, "run_times": ["r²SCAN and HSE06 on the channel's crystal in our DFT code (8 atoms): 26 s on 16 vCPUs (Intel Xeon).", "melt and quench of the insulator on the channel with PET-MAD, 10 runs (229 atoms): 524 to 1,152 s each on 16 vCPUs (AMD EPYC, Intel Xeon).", "r²SCAN relaxation of the stack in our DFT code, 10 runs (229 atoms): 95 to 261 s each on 16 vCPUs (AMD EPYC, Intel Xeon).", "melt, quench and vibrations of the glass with PET-MAD, on its energy's gradient, 6 runs (115 atoms): 3,887 to 4,027 s each on 4 vCPUs (AMD EPYC).", "r²SCAN relaxation of the glass in our DFT code, 6 runs (115 atoms): 118 to 233 s each on 16 vCPUs (AMD EPYC, Intel Xeon).", "levels of the glass in our DFT code, once with HSE06 and twice with dielectric-dependent PBE0, 6 runs (115 atoms): 235 to 729 s each on 16 vCPUs (AMD EPYC, Intel Xeon)."]}